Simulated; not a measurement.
{"formula": "Ca2Al3O6F", "space_group": "P-1", "property": "refractive index and optical absorption", "method": {"name": "r²SCAN by independent particles, moved to HSE06's gap, without excitons, local fields, phonons or spin–orbit coupling", "program": "dft", "known_error": "In our tests on 54 crystals with direct gaps over 1.2 eV, it missed the refractive index measured below the gap by 3% on average, while Abbe numbers were about a quarter too high, and absorption near the edge was often only half the measured."}, "notes": ["The onsets share the error of HSE06's gap. In our tests on 19 crystals other than halides to which it gave over 6 eV, HSE06 missed the measured gap, mostly an edge of absorption, by 0.65 eV on average, and was usually too narrow.", "The remaining notes are on the crystal's structure and ground state.", "The gap in r²SCAN is typically 20 to 30% too narrow, by our tests."], "structure": {"cell": {"a": 6.975, "b": 10.222, "c": 10.242, "alpha": 114.59, "beta": 103.24, "gamma": 103.44}, "sites": [["Ca", "2i", 0.1645, 0.3674, 0.4028], ["Ca", "2i", 0.1895, 0.9718, 0.33], ["Ca", "2i", 0.2172, 0.0013, 0.9912], ["Ca", "2i", 0.2393, 0.4021, 0.0301], ["Al", "2i", 0.0049, 0.453, 0.7621], ["Al", "2i", 0.236, 0.2313, 0.6915], ["Al", "2i", 0.3374, 0.6756, 0.7254], ["Al", "2i", 0.3348, 0.9479, 0.6793], ["Al", "2i", 0.3951, 0.7296, 0.0469], ["Al", "2i", 0.4474, 0.6942, 0.4536], ["O", "2i", 0.0286, 0.2806, 0.7427], ["O", "2i", 0.1098, 0.5092, 0.6466], ["O", "2i", 0.1391, 0.5916, 0.9575], ["O", "2i", 0.1611, 0.0393, 0.6518], ["O", "2i", 0.2303, 0.8214, 0.7434], ["O", "2i", 0.2491, 0.5389, 0.2812], ["O", "2i", 0.2911, 0.2504, 0.5411], ["O", "2i", 0.404, 0.8671, 0.5195], ["O", "2i", 0.4149, 0.9194, 0.1669], ["O", "2i", 0.4511, 0.6279, 0.5863], ["O", "2i", 0.4573, 0.3483, 0.8643], ["O", "2i", 0.4882, 0.2592, 0.0874], ["F", "2i", 0.0343, 0.1547, 0.9564], ["F", "2i", 0.1393, 0.1295, 0.2101]], "relaxed_in": "r²SCAN", "starting_structure": "a calculated one from the Materials Project"}, "values": {"refractive_index_at_long_wavelengths": 1.62, "electronic_permittivity": 2.64, "refractive_index_at_589_nm": 1.64, "birefringence_at_long_wavelengths": 0.006, "birefringence_at_589_nm": 0.007, "abbe_number": 63, "onset_of_direct_absorption_at_1_per_μm_eV": 6.77, "onset_above_band_gap_eV": 0.46, "onset_of_direct_absorption_at_10_per_μm_eV": 7.39, "direct_absorption_at_589_nm_per_μm": 0, "efficiency_of_an_ideal_solar_cell_0.5_μm_thick_by_direct_absorption_percent": 0.0}, "measured": ["Measured on Ca4Al6O12F2 (hexagonal): refractive index 1.628 (at 589 nm, in the basal plane).", "Measured on Ca4Al6O12F2 (hexagonal): refractive index 1.618 (at 589 nm, along c)."], "ground_state": {"method": "r²SCAN", "program": "dft", "energy_above_hull_meV_per_atom": 10, "magnetic_order": "none"}, "notes_on_the_results": {"notes": ["Every transition is moved up by 1.03 eV, which makes the least direct gap 6.32 eV, as in HSE06. That is also its band gap, to within 0.02 eV.", "The transition across r²SCAN's least direct gap, at Γ, is forbidden or nearly so: its Kane energy 2|p|²/m is under 0.01 eV. The first transition at that point whose mean Kane energy is 1 eV or more lies 0.46 eV higher.", "Direct absorption that is under 1 per μm, but can still matter in a thick piece, begins at the least direct gap of 6.32 eV.", "Some polarisation reaches 1 per μm at 6.65 eV, and at 6.97 eV all of them do, a spread of 0.31 eV. The first polarisation lies at 11° from b and the last at 17° from a, 80° apart.", "Up to 13 eV, the mean ε₂, smoothed by 0.1 eV, has a peak of 3.2 at 10.9 eV."]}, "run_times": {"this_property": ["HSE06 single point with band energies (48 atoms, 12 k-points, bands at 7 k-points): 35 s on 32 vCPUs (AMD EPYC).", "r²SCAN single point with independent-particle optics (48 atoms, 36 k-points, 317 bands, k·p interpolation between the k-points): 88 s on 16 vCPUs (AMD EPYC).", "r²SCAN single point with independent-particle optics (48 atoms, 36 k-points, 1 k-point for the optics, 126 empty bands): 26 s on 16 vCPUs (AMD EPYC).", "Together these used 49 vCPU-minutes."]}}